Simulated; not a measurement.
{"formula": "Cr2Rh2N", "space_group": "R-3m", "property": "magnetic moments under pressure", "method": {"name": "r²SCAN, from cells of slightly less and more volume with the shape and atoms relaxed, at 0 K", "program": "dft", "known_error": "In our tests of r²SCAN on three strongly magnetic metals, the net moment's fall with pressure was within 12% of the measured one in two of them, but three times too small in YFe₂, and in 29 crystals whose d ln m/d ln V was 1 or more, another meta-GGA found no magnetic order in half, and typically differed by a factor of two in the rest."}, "notes": ["r²SCAN can give V, Cr or Mn moments that are too large, or that the real metal lacks, and may then make it far too soft. In one test, on ten metals in which a third or more of the atoms were of those elements and had at least 1 μB, three bulk moduli were 24 to 43% below the measured ones, and the rest within 18%.", "The remaining notes are on the crystal's structure and ground state.", "A non-collinear magnetic order, of which none was calculated, may be lower.", "r²SCAN can give a metal moments that are too large, or that the real one lacks, and can choose the wrong order."], "caution": "The crystal's structure or ground state is in some doubt; see the notes after the results.", "values": {"log_moment_slope_with_log_volume": 1.96, "hydrostatic_bulk_modulus_GPa": 211}, "structure": {"cell": {"a": 2.736, "c": 26.636}, "sites": [["Cr", "6c", 0, 0, 0.3795], ["Rh", "6c", 0, 0, 0.1233], ["N", "3a", 0, 0, 0]], "relaxed_in": "r²SCAN", "starting_structure": "a calculated one, made by putting other elements into a structure from the Materials Project or the Crystallography Open Database and relaxing it with the learned potential PET-OMat"}, "ground_state": {"method": "r²SCAN", "program": "dft", "energy_above_hull_meV_per_atom": 134, "magnetic_order": "antiferromagnetic"}, "notes_on_the_results": {"notes": ["With 2% less and more volume (steps of 0.02 in ln V), and the shape and atoms relaxed, in the same magnetic order, the pressure changes by +4.41 and −4.05 GPa, which is a bulk modulus of 211 GPa. Each 1% of volume changes a by 0.36% and c by 0.28%.", "The integral of the spin density's size, which is 0.99 μB per atom, changes by −4.09% when squeezed and by +3.74% when stretched, so d ln m/d ln V is 1.96.", "The remaining notes are on the crystal's structure and ground state.", "In its magnetic order, a distortion strains the crystal by up to 0.6% and shifts atoms by up to 0.05 Å, which is averaged out in the structure that is given."]}, "run_times": {"this_property": ["r²SCAN relaxation in a fixed cell, 7 runs (20 atoms, 432 k-points, spin-polarised): from 80 s to 3.0 min (both of those: 4 steps) on 16 vCPUs, summing to 16 min."]}}